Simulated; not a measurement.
{"fragment": "NiCl", "formula": "NiCl", "covered_by": "Ni*, 9 in the cell, or 7.8 a nm²", "face": "NiSi(111)", "about": "Part of a network of reactions for the thermal atomic layer deposition of NiSi on itself. The slab was cut from the crystal at rev-vdW-DF2's lattice (a = 5.156, b = 3.364, c = 5.600 Å), and is 8.2 Å thick, with its lowest 57% of atoms held and Ni and Si outermost. In rev-vdW-DF2 it had the lowest surface energy, by only 1 to 3%, of 39 endings of 9 low-index faces that aren't polar, each in its smallest cell, at chemical potentials midway between those of the film's equilibria with its two neighbouring solids. In rev-vdW-DF2's tests of this slab with Cl, CO and an adatom, a finer k-mesh than the energies' moved an energy of adsorption by up to 0.01 eV (0.8%), a wider cell (where the site was the same) by 0.009 eV (0.7%), and more held layers by 0.03 eV (2.3%), where the percentages are of those energies' mean size.", "method": "Plane-wave PAW DFT in our DFT code. rev-vdW-DF2 made the structures and vibrations, from starts that learned potentials proposed, and r²SCAN+rVV10, optB88-vdW and RPBE are single points on those structures. optB88-vdW is close kin to rev-vdW-DF2, so their agreement shows little. RPBE has no dispersion, so it binds large fragments too weakly, to the slab and to each other. A star marks what is adsorbed. Energies are electronic, with no zero-point energy unless they say so. PET-MAD ran with D3 dispersion. The slab is Ni42Si48, with its lowest 51 atoms held, in a cell of 1.16 nm² by 25 Å, with a dipole correction. Its k-mesh is 2×2 shifted for structures and 3×3 shifted for energies, which are extrapolated from a Gaussian smearing of 0.2 eV. Each energy had a search for lower electronic states. rev-vdW-DF2's also tested for a magnet, and the other methods have spin only where it found one. But r²SCAN+rVV10, which favours magnets, was tried with spin on this layer in any case. In a bond or a structure the slab's atoms are marked (s) and the layer's (l), and z is from the slab's highest atom under the layer alone. Atoms count as bonded within 1.22 times the sum of their covalent radii plus 0.1 Å, and hollows of different stacking aren't told apart. Wavenumbers are with the slab held still, so by the reduced mass the stretch of a bond to one of its atoms is too low, by up to about half where that atom is much the lighter. The layer is held still too, so the stretch of a heavy atom's bond to one of its light atoms can be several times too low. The layer serves as the surface. Its atoms stay near their places in the lowest arrangement found in which all touch the slab, and none of the slab's moves by over about 1.8 Å. Each energy is taken against that layer alone. Whatever the equation names is added to the whole layer. Whether such a layer would form, or last at a process's temperature, isn't tested here.", "the_layer_alone_in_rev-vdW-DF2": {"copies_by_their_bonds": {"Ni to 1 Ni and 3 Si": 6, "Ni to 2 Ni and 3 Si": 3}, "contacts_of_bonding_length_between_copies": {"Ni–Ni": 9}}, "known_errors": ["Against 9 binding energies of H, O and small molecules on Ru, Rh and Ir, derived from measurements, the mean absolute error was 0.33 eV (29% of the mean size) in rev-vdW-DF2, 0.49 (43%) in r²SCAN+rVV10, 0.33 (29%) in optB88-vdW and 0.29 (25%) in RPBE. In rev-vdW-DF2, all of them were too strong. RPBE's error is mostly that of NH₃ and two alkanes, which it binds too weakly or not at all. In rev-vdW-DF2, 7 differences between them of over 0.2 eV (0.61 on average) were 25% off, and 100% had the right sign. So rev-vdW-DF2 missed our pass mark (0.2 eV and 25%, with differences under 50% off and 85% right in sign). Trends between faces are barely tested. No measured case had a halogen, a precursor or a large ligand, or was on Mo or a compound.", "In all 26 whole reactions that were checked against tabulated enthalpies (of metal halides, carbonyls and RuO₄), all four methods put the way from the gaseous precursor to the film too far uphill, by a mean 1.6 to 1.9 eV a molecule (47% to 57% of the mean size). Their spread doesn't show this error, and how it's shared among the steps is unknown.", "That check is of clean faces. Among spectators only two values were checked, water's binding among O on Ru and CO's barrier to burning among O on Rh (with 0.44 of a layer, against the measured 0.5), and the mean absolute error was 0.18 eV (20% of the mean size) in rev-vdW-DF2, 0.33 (37%) in r²SCAN+rVV10, 0.18 (21%) in optB88-vdW and 0.27 (30%) in RPBE. These are too few for a pass.", "A lower arrangement may exist. A fragment that is no step's reactant has seldom had such a start.", "Of 161 random states and tops on covered faces, a search twice as long from another seed found one lower by over 0.1 eV for 29 (18%), by 1.12 eV at most, and only a higher one for 25. It found one for 1 of the 2 that had none.", "In 14 random cases with no spin in the narrower cells, VASP's r²SCAN+rVV10 gave the saddles' heights over their two ends within 0.008 eV of this program's on average (1.0% of their mean size), and 0.04 eV at worst."], "search": "The learned potential PET-MAD relaxed 40 starts, and then 16 changes to the lowest. Another learned potential relaxed the lowest again, with more starts. DFT relaxed 5 of the proposed structures.", "reaction": "Ni(solid) + HCl(g) → NiCl* + 0.5 H2(g)", "its_energy_eV": {"covered": {"rev-vdW-DF2": -1.61, "r²SCAN+rVV10": -1.75, "optB88-vdW": -1.6, "RPBE": -1.3, "range": "0.45 eV, 29% of their mean size (0.15 eV without RPBE)", "signs": "agree"}, "clean": {"rev-vdW-DF2": -1.9, "r²SCAN+rVV10": -2.05, "optB88-vdW": -1.91, "RPBE": -1.61}}, "rise_from_the_clean_face_eV": {"rev-vdW-DF2": 0.3, "r²SCAN+rVV10": 0.3, "optB88-vdW": 0.3, "RPBE": 0.31, "range": "0.01 eV, 3% of their mean size (0.00 eV without RPBE)", "signs": "agree"}, "in_rev-vdW-DF2": {"bonded": "Ni to 3 Ni and 2 Si; Cl to 2 Ni", "bonded_on_the_clean_face": "Ni to 2 Ni and 3 Si; Cl to 1 Si", "bonds_to_the_slab_Å": {"Ni1–Si(s)": [2.23, 2.29], "Ni1–Ni(l)": [2.5, 2.53], "Ni1–Ni(s)": [2.52], "Cl2–Ni(l)": [2.33, 2.33]}, "own_bonds_Å": {"Ni1–Cl2": 2.25}, "bader_charge_e": -0.51, "bader_charges_e": {"Ni1": -0.01, "Cl2": -0.5}, "work_function_eV": {"the_layer_alone": 4.85, "with_it": 4.96}, "wavenumbers_cm-1": "107 121 135 187 191 282", "structure_Å": "Ni1 0.00 0.00 1.24; Cl2 -0.76 1.50 2.73; Ni(s) 1.51 -0.49 -0.71; Si(s) 0.00 1.28 -0.59; Si(s) -0.07 -1.97 0.09; Ni(l) -1.95 1.47 0.72; Ni(l) -2.17 -1.05 0.48; Ni(l) 0.10 2.87 1.05"}, "run_times": ["a search for a fragment's layers with the learned potential PET-MAD (117 atoms): 2,787 s on 16 vCPUs (AMD EPYC).", "anneals by molecular dynamics, and relaxations with a learned potential, and not DFT (99 atoms): 106 s on one shared H100.", "relaxations with a learned potential, and not DFT, 2 runs (99 to 101 atoms): 1 to 8 s each on one shared H100.", "rev-vdW-DF2 relaxation of a slab in our DFT code, 10 runs (99 to 101 atoms): 57 to 217 s each on 16 vCPUs (AMD EPYC, Intel Xeon).", "rev-vdW-DF2 single point on a slab in our DFT code, with a search for lower electronic states, 3 runs (99 to 101 atoms): 52 to 388 s each on 16 vCPUs (AMD EPYC, Intel Xeon).", "a search for a fragment's poses with the learned potential PET-MAD (101 atoms): 181 s on 16 vCPUs (Intel Xeon).", "r²SCAN+rVV10 single point on a slab in our DFT code, with a search for lower electronic states, 3 runs (99 to 101 atoms): 136 to 416 s each on 16 vCPUs (AMD EPYC, Intel Xeon).", "optB88-vdW single point on a slab in our DFT code, with a search for lower electronic states, 2 runs (99 to 101 atoms): 61 to 96 s each on 16 vCPUs (AMD EPYC).", "RPBE single point on a slab in our DFT code, with a search for lower electronic states, 2 runs (99 to 101 atoms): 38 to 71 s each on 16 vCPUs (AMD EPYC).", "rev-vdW-DF2 force constants of an adsorbate by finite differences in our DFT code (101 atoms): 432 s on 16 vCPUs (Intel Xeon).", "r²SCAN+rVV10 single point on a slab in our DFT code, with a search for lower electronic states (101 atoms): 317 s on 32 vCPUs (AMD EPYC)."]}